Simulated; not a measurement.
{"formula": "Hf3Te4", "space_group": "C2/m", "property": "Bader charges", "method": {"name": "r²SCAN+rVV10, with Bader's analysis of the density", "program": "our DFT code", "known_error": "In our tests on over 100 crystals, our DFT code's and VASP's mean charges of an element differed by 0.01 e in the median, and by about 0.3 e at most, in perchlorates, where our DFT code's match a calculation with all the electrons."}, "notes": ["Sites are numbered by element in the order of the structure's list, and are given only where an element's atoms differ by 0.05 e or more.", "A Bader charge is not an oxidation state: in a salt it's usually smaller, and in an alloy it also counts how the atoms share the space.", "Our own script averages the atoms' charges, and gives any maximum of the density on a bond between two like atoms of a non-metal or metalloid to those atoms.", "Electrons between the atoms, as in an electride, count as an atom's unless the density has a maximum there.", "The values leave out spin–orbit coupling."], "caution": "The crystal's structure or ground state is in some doubt; see the notes after the results.", "structure": {"cell": {"a": 14.946, "b": 3.885, "c": 7.227, "beta": 118.86}, "sites": [["Hf", "2a", 0, 0, 0], ["Hf", "4i", 0.2488, 0, 0.3065], ["Te", "4i", 0.1014, 0, 0.4494], ["Te", "4i", 0.3629, 0, 0.0393]], "relaxed_in": "r²SCAN+rVV10", "starting_structure": "a calculated one from the Alexandria database"}, "values": {"mean_charges_e": {"Hf": 1.45, "Te": -1.09}, "charges_of_unlike_sites_e": {"Hf1": 1.5, "Hf2": 1.43}, "mean_basin_volumes_Å3": {"Hf": 16.1, "Te": 33.9}}, "ground_state": {"method": "r²SCAN+rVV10", "program": "our DFT code", "energy_above_hull_meV_per_atom": 21, "magnetic_order": "none"}, "notes_on_the_results": {"notes": ["The remaining notes are on the crystal's structure and ground state.", "Another structure of this formula, one from OQMD in space group P6_3/m, lies 6 meV per atom below the crystal."]}, "run_times": {"this_property": ["Our DFT code, r²SCAN+rVV10 single point with Bader charges (7 atoms, 512 k-points): 15 s on 16 vCPUs (AMD EPYC)."]}}